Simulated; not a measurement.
{"formula": "AgGaSe2", "space_group": "I-42d", "property": "the electronic and static permittivities, Born charges and optical vibrations at Γ", "method": {"name": "the dielectric response, starting from the crystal as relaxed in HSE06+D3", "program": "our DFT code", "run_in": "HSE06+D3", "as_run": ["Our DFT code calculated the response to a field and the vibrations at Γ by perturbation theory in HSE06+D3, for the relaxed crystal. The force constants come from a coarser k-mesh than usual, and are corrected by the change that r²SCAN shows between the two."], "by_quantity": ["birefringence: HSE06+D3, of the electrons alone, at long wavelengths; in size", "refractive index: HSE06+D3, of the electrons alone, at long wavelengths"], "in_general": "Perturbation theory gives the electronic permittivity and, except in most magnets, the Born charges. Where it can't take the ground state's functional, another stands in. Harmonic vibrations give the ions' part. Against measurements, r²SCAN's electronic permittivity was typically 5% off (HSE06's 2%), at worst 31% high or 66% low, and the top frequency 3%. Across 120 crystals, r²SCAN's static permittivity was typically 4% off below 20, and 21% above. Our DFT code gives the electrons' response and force constants. A repeat uses VASP. Our own scripts take slopes where runs give only forces or Berry phases, impose symmetry and sum rules, find the modes, and apply Gonze and Lee's formulas."}, "notes": ["Our DFT code calculated the response to a field and the vibrations at Γ by perturbation theory in HSE06+D3, for the relaxed crystal. The force constants come from a coarser k-mesh than usual, and are corrected by the change that r²SCAN shows between the two."], "structure": {"cell": {"a": 5.946, "c": 10.843}, "sites": [["Ag", "4a", 0, 0, 0], ["Ga", "4b", 0, 0, 0.5], ["Se", "8d", 0.2813, 0.25, 0.125]], "relaxed_in": "HSE06+D3", "starting_structure": "a measured one from the Crystallography Open Database"}, "values": {"electronic_permittivity": 6.92, "static_permittivity": 9.2, "refractive_index": 2.631, "birefringence": 0.039, "lowest_optical_vibration_at_Γ_in_cm⁻¹": 23, "highest_vibration_at_Γ_without_the_longitudinal_shift_in_cm⁻¹": 261, "highest_vibration_at_Γ_with_the_longitudinal_shift_in_cm⁻¹": 283}, "notes_on_the_results": {"notes": ["Electronic permittivity ε∞, with the ions held: 6.99 in the plane of a and b and 6.79 along c, with a mean of 6.92. Well below the gap and above the vibrations, the mean gives a refractive index of 2.631, and the birefringence is 0.039, with the lower index for a field along c.", "Born charges in e, as means over directions: Ag +1.10, Ga +2.70, Se −1.90 (principal values −2.69, −1.71 and −1.31).", "Static permittivity, with the ions free and the cell held: 9.18 in the plane of a and b and 9.29 along c, with a mean of 9.22. Of the 2.30 that the ions add to the mean, 0.80 comes from the vibration at 255 cm⁻¹ (kinetic energy 65% Ga and 35% Se), 0.41 from that at 258 cm⁻¹ (59% Se and 41% Ga) and 0.40 from that at 158 cm⁻¹ (71% Se and 21% Ag). The lowest vibration that adds 0.1 or more is at 139 cm⁻¹ (43% Ag, 31% Se and 26% Ga), and adds 0.25. The polar vibrations' mean frequency, weighted by what each adds and taken over inverse squares, is 198 cm⁻¹. That leaves out those under 139 cm⁻¹, which together add only 0.08.", "Optical vibrations at Γ, without the longitudinal shift, in cm⁻¹: 23* (×2), 57*, 59, 84* (×2), 139* (×2), 158*, 161, 162, 168* (×2), 185, 219, 250, 255* (×2), 258*, 261* (×2). Those marked * are infrared-active. The lowest one's kinetic energy is 63% Ag and 32% Se, and the highest one's 56% Se and 44% Ga. With the field that a long polar wave brings, the highest frequency in any direction is 283 cm⁻¹, and that vibration's kinetic energy is 55% Ga and 44% Se."]}, "run_times": {"this_calculation": ["Our DFT code, HSE06+D3 DFPT Γ-point phonons with their ground state (8 atoms, 32 k-points): 9.0 min on 16 vCPUs (Intel Xeon).", "Our DFT code, r²SCAN DFPT Γ-point phonons with their ground state (8 atoms, 32 k-points): 5.9 min on 4 vCPUs (AMD EPYC).", "Our DFT code, r²SCAN DFPT Γ-point phonons with their ground state (8 atoms, 147 k-points): 4.9 min on 16 vCPUs (AMD EPYC).", "Our DFT code, HSE06 single point (8 atoms, 75 k-points): 59 s on 16 vCPUs (Intel Xeon).", "Our DFT code, HSE06 DFPT permittivity and Born charges with their ground state, 2 runs (8 atoms): 6.3 min (75 k-points) and 23 min (6×6×6 k-mesh, 12×12×12 k-mesh for the field's response in a reduced basis, 2×2×2 k-mesh for the exact exchange in that response) on 32 vCPUs (AMD EPYC).", "Our DFT code, r²SCAN DFPT permittivity and Born charges with their ground state (8 atoms, 75 k-points): 2.9 min on 4 vCPUs (AMD EPYC).", "Our DFT code, r²SCAN DFPT permittivity and Born charges with their ground state, 2 runs (8 atoms): 3.2 min (147 k-points, 256-point k-mesh for the field's response in a reduced basis) and 8.9 min (432 k-points, 1,008-point k-mesh for the field's response in a reduced basis) on 16 vCPUs.", "Together these used 23 vCPU-hours."]}}